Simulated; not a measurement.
{"formula": "Co2B", "space_group": "I4/mcm", "property": "dilute substitutional solute", "of": {"solute": "Ru"}, "method": {"name": "r²SCAN supercell, relaxed in a fixed cell and corrected for its strain", "program": "dft", "known_error": "In pure non-magnetic metals, plain r²SCAN missed 22 measured heats of solution by 0.13 eV on average and up to 0.5, 32 changes of volume by 0.6 Å³ and up to 3.8, with transition metals' the worst, and 18 bindings with a vacancy by 0.07 eV and up to 0.2, and all three heats at saturation were 0.3 to 0.7 eV too high; no compound was checked; no magnet was checked in this functional."}, "notes": ["Those differ slightly, which adds to the error of any difference between the runs, and can by itself fail a check.", "One atom of Ru took the place of one of Co or B in a ferromagnetic supercell of 96 atoms that repeats every 9.8 Å, and the atoms were relaxed in the fixed cell. Each of two unlike sites was calculated.", "No site between the atoms was calculated. Each relaxation kept its starting symmetry, so a lower form with less would have been missed. Zero-point motion and the entropy of vibrations are left out.", "The remaining notes are on the crystal's structure and ground state.", "r²SCAN puts the magnetic metals Cr, Fe and Co too low in energy beside many of their compounds, so one that has been made can seem unstable, most of all where that element is among its competing phases.", "r²SCAN can give a metal moments that are too large, or that the real one lacks, and can choose the wrong order."], "values": {"replaces": "Co", "heat_of_solution_from_its_element_eV": 0.51, "chemical_potential_of_the_replaced_atom_for_that_heat_from_its_element_eV": 0.0, "heat_of_solution_at_saturation_eV": 0.65, "change_of_volume_Å3_per_solute_atom": 4.4, "solute_moment_μB": 0.5}, "structure": {"cell": {"a": 4.92, "c": 4.26}, "sites": [["Co", "8h", 0.1689, 0.6689, 0], ["B", "4a", 0, 0, 0.25]], "relaxed_in": "r²SCAN", "starting_structure": "a measured one from the Crystallography Open Database"}, "ground_state": {"method": "r²SCAN", "program": "dft", "energy_above_hull_meV_per_atom": 9, "magnetic_order": "ferromagnetic"}, "notes_on_the_results": {"notes": ["Its heat of solution on Co is 0.51 eV, counted from hcp Ru (space group P6_3/mmc). That is for the growth of the host that favours the solute most, with a chemical potential, counted from the element at 0 K, of 0.00 eV for Co, in equilibrium with solid CoB from the Materials Project. It would be 4.20 eV on B, in the growth that favours each. At saturation the heat on Co is 0.65 eV, with chemical potentials, counted from the elements at 0 K, of −0.14 eV for Ru and 0.00 eV for Co, in equilibrium with elemental Co and solid RuB (structure by analogy). The higher that is, the less dissolves.", "Relaxing moves the nearest atoms: 4 B by 0.05 Å outwards on average; 3 Co by 0.06 Å outwards on average. By the cell's stress and the host's bulk modulus, each atom of Ru would swell the crystal by 4.4 Å³, or 52% of a mean atom's volume. For the fixed cell's strain, 0.01 eV has been taken off its energy there. The Ru has a moment of 0.53 μB, along the host's. It changes the crystal's net moment by −0.78 μB."]}, "run_times": {"this_property": ["Choice of a supercell: 2 s on 16 vCPUs (Intel Xeon).", "r²SCAN single point, 6 runs (spin-polarised): from 36 s (6 atoms, 3,200 k-points) to 9.8 min (96 atoms, 200 k-points) on 16 vCPUs, summing to 15 min.", "r²SCAN single point (96 atoms, 200 k-points, spin-polarised): 7.5 min on 32 vCPUs (AMD EPYC).", "r²SCAN relaxation in a fixed cell, 4 runs (96 atoms, 16 k-points, spin-polarised): from 98 s (4 steps) to 3.0 min (5 steps) on 16 vCPUs, summing to 9.3 min.", "r²SCAN single point, 2 runs (96 atoms, 16 k-points, spin-polarised): 5.0 to 6.6 min each on 16 vCPUs (AMD EPYC).", "Together these used 13 vCPU-hours.", "Its runs, timed or not, include those on the perfect crystal, but not any shared ones behind its elements' energies and its competing phases."]}}